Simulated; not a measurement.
{"formula": "Cs3Sb2Cl9", "space_group": "P-3m1", "property": "the gap and the moments in a hybrid functional", "method": {"name": "a hybrid functional, starting from the crystal as relaxed in r²SCAN+rVV10", "program": "dft", "settings": {"hybrid": "r2SCAN0"}, "run_in": "r²SCAN0", "as_run": ["The DFT code calculated the crystal as relaxed in r²SCAN+rVV10, with no atom moved, in r²SCAN0, which has 25% exact exchange at every range, with the rest of exchange and correlation from r²SCAN."], "in_general": "Bands and any moments are made self-consistent in the hybrid from the ground state's magnetic order, with atoms held and without spin–orbit coupling. The less a crystal screens, the more exact exchange it needs. In our tests against 125 nonmagnetic solids' measured gaps, HSE06 was mostly nearer where PBE0 gave under 5 eV, which averaged 0.5 too wide. PBE0 was nearer above. Beyond 6.5 eV both fell short. The DFT code gives the levels and the moments, and our own scripts find the band edges among them."}, "notes": ["The DFT code calculated the crystal as relaxed in r²SCAN+rVV10, with no atom moved, in r²SCAN0, which has 25% exact exchange at every range, with the rest of exchange and correlation from r²SCAN."], "structure": {"cell": {"a": 7.497, "c": 9.232}, "sites": [["Cs", "1a", 0, 0, 0], ["Cs", "2d", "1/3", "2/3", 0.3311], ["Sb", "2d", "1/3", "2/3", 0.8094], ["Cl", "3e", 0.5, 0, 0], ["Cl", "6i", 0.1714, 0.8286, 0.6611]], "relaxed_in": "r²SCAN+rVV10", "starting_structure": "a measured one from the Crystallography Open Database"}, "values": {"band_gap_by_r²SCAN0_in_eV": 3.7}, "notes_on_the_results": {"notes": ["Band gap (r²SCAN0): 3.70 eV, indirect, from Γ to a point near k = (0, 0.17, 0.42). The least direct gap is 3.81 eV, at Γ. r²SCAN+rVV10's own gap is 2.44 eV, and its least direct gap is 2.53 eV. Here k is in the reciprocal axes of the conventional cell."]}, "run_times": {"this_calculation": ["r²SCAN0 single point with band energies (14 atoms, 18 k-points, bands at 3 k-points): 48 s on 16 vCPUs (AMD EPYC)."]}}